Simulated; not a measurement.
{"formula": "InGaP2", "space_group": "R3m", "property": "point defect", "of": {"defect": "Cr on Ga's site"}, "method": {"name": "r²SCAN supercell at one k-point, searched from several starting structures in PBEsol, corrected for its size, and set against HSE06's band edges", "program": "VASP 6.6.1, with our DFT code for the band edges and the permittivity, and pydefect 0.10.1 for the correction", "known_error": "Twenty-nine levels of Ti to Cu, nearly all in tetrahedral semiconductors, were 0.2 eV from measured ones on average, but both in gaps of over 3.5 eV were 0.8 too high; formation energies were 0.5 eV off for Schottky and Frenkel pairs, nearly all in halides, and a like calculation of neutral oxygen vacancies was 0.8 eV off."}, "notes": ["Charges from +3 to −3 were calculated, in a supercell of 48 atoms whose images lie 10.6 Å apart. There, at one mean-value k-point, away from Γ, VASP relaxed 38 defect structures with PBEsol, and then, with r²SCAN, the best at each charge that the defect held. A relaxation stops, often at its first step in the second functional, once it is predicted to gain under 4 meV more in the first or 8 meV in the second, and that gain is counted. One that runs out of steps may have up to 50 meV left. The size correction (after Kumagai and Oba) uses a static permittivity of 12.2 to 12.4 by axis.", "Where Cr has a partly filled d or f shell, its levels are less sure, since r²SCAN misplaces such a shell."], "caution": "Some of these results are doubtful; see the notes after them.", "structure": {"cell": {"a": 4.014, "c": 19.761}, "sites": [["In", "3a", 0, 0, 0], ["Ga", "3a", 0, 0, 0.4997], ["P", "3a", 0, 0, 0.1293], ["P", "3a", 0, 0, 0.6187]], "relaxed_in": "r²SCAN", "starting_structure": "a calculated one from the Materials Project"}, "values": {"host_band_gap_eV": 1.49, "stable_charges": [1, 0, -1], "transition_levels": [{"charges": "+1/0", "above_valence_band_eV": 0.11, "below_conduction_band_eV": 1.38}, {"charges": "0/-1", "above_valence_band_eV": 0.87, "below_conduction_band_eV": 0.62}], "formation_energy_with_fermi_level_at_valence_band_top_eV": {"+1": 1.19, "0": 1.29, "-1": 2.16, "-2": 3.9}, "formation_energy_with_fermi_level_in_mid_gap_eV": 1.29, "growth_for_these_energies": {"favours_the_defect": "most", "chemical_potentials_from_elements_at_0_K_eV": {"Cr": -0.39, "Ga": -0.3}, "in_equilibrium_with": ["the phases into which the crystal would decompose, in its place", "solid GaP from the Materials Project", "solid CrP from the Materials Project"]}, "unpaired_electrons": {"+1": 2, "0": 3, "-1": 4}, "capture_of_a_carrier": {"charge_before": -1, "captures": "hole", "zero_phonon_line_eV": 0.87, "relaxation_energy_eV": 0.12, "mean_phonon_energy_meV": 28, "huang_rhys_factor": 4.2, "classical_barrier_to_nonradiative_capture_eV": 1.19, "emission_peak_if_radiative_eV": 0.75, "emission_width_at_300_K_eV": 0.19}}, "ground_state": {"method": "r²SCAN", "program": "our DFT code", "energy_above_hull_meV_per_atom": 42, "magnetic_order": "none"}, "notes_on_the_results": {"notes": ["Aligned by the mean electrostatic potential, HSE06's valence-band top lies 0.25 eV below r²SCAN's, and its conduction-band bottom 0.17 eV above r²SCAN's, whose gap is 1.07 eV with the supercell's settings. Unless it is said below, a deep level stays put while those edges move, so its depth changes by that edge's shift.", "At a charge of +1, with two unpaired electrons and 80% of the atoms' spin on one Cr, it has 4 P at 2.27 to 2.38 Å, where Ga had 4 P at 2.35 to 2.43 Å. At a charge of 0, with three unpaired electrons and 86% of the atoms' spin on one Cr, it has 4 P at 2.33 to 2.40 Å, where Ga had 4 P at 2.35 to 2.43 Å. At a charge of −1, with four unpaired electrons and 88% of the atoms' spin on one Cr, it has 4 P at 2.37 to 2.43 Å, where Ga had 4 P at 2.35 to 2.43 Å.", "These energies put the crystal 42 meV per atom above its competing phases of other formulas, so it is taken as level with them, which narrows the chemical potentials' range or fixes them.", "At a charge of −1 the defect can capture a hole from the valence-band top, which frees 0.87 eV. The atoms then move, by 1.9 amu^½ Å in mass-weighted distance, and give 0.12 eV to phonons, so the emission peaks at 0.75 eV. Of that relaxation, 0.04 eV is the correction for the cell's size, mostly for the ions' polarisation beyond it. The motion and its forces are only those within the cell. By the forces that set off that motion, the phonons' mean energy is 28 meV, and so the Huang–Rhys factor is 4.2. That makes the band 0.14 eV wide at half its height in the cold, and 0.19 eV at 300 K. The two states' parabolas cross 1.2 eV up, which is the classical barrier to capture without light. Any error in HSE06's gap passes into these energies. Stiff modes rule the phonons' mean energy, so the Huang–Rhys factor is a lower bound. This isn't the light of a transition within Cr's own d or f shells, which wasn't calculated. In our tests in GaN, this method's emission peaks were 0.15 to 0.9 eV too low.", "With the Fermi level at the valence-band top, the formation energy is 3.20 eV at a charge of +3. By these runs that charge is never stable, and in a larger cell the defect may not keep it.", "The level (+1/0) lies inside r²SCAN's own valence band, and would leave the gap if it moved with that edge to HSE06's. The level (+1/0) lies so near the valence-band top that the charge +1 may not be stable. Only the nearest neighbours are listed, so longer bonds may be left out.", "The remaining notes are on the crystal's structure and ground state.", "Another structure of this formula, one from Alexandria in space group I-42d, lies 30 meV per atom below the crystal.", "At its size, the gap in r²SCAN is typically 20 to 40% too narrow, by our tests, and can be under half the real one."]}, "run_times": {"this_property": ["Our DFT code, r²SCAN single point (4 atoms, 108 k-points): 6 s on 4 vCPUs (AMD EPYC).", "Our DFT code, HSE06 single point with band energies (4 atoms, 196 k-points, bands at 1 k-point): 26 s on 16 vCPUs (AMD EPYC).", "Our DFT code, r²SCAN single point with band energies (4 atoms, 196 k-points, bands at 4 k-points): 5 s on 4 vCPUs (AMD EPYC).", "Our DFT code, r²SCAN DFPT Γ-point phonons, permittivity and Born charges with their ground state (4 atoms, 256 k-points, 864-point k-mesh for the density and further k-points of its own for the field's response): 25 s on 16 vCPUs (AMD EPYC).", "pydefect, finite-size charge corrections, 41 runs: 2 to 3 s each on 4 vCPUs, summing to 1.9 min.", "Its runs, timed or not, include those on the perfect crystal, and any on an element, but not those behind its hull of competing phases."]}}